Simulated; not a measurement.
{"formula": "FeCo6", "space_group": "R-3", "property": "relaxed structure and formation energy", "method": {"name": "r²SCAN", "program": "dft", "known_error": "On magnetic metals in our tests, it missed measured formation enthalpies by 0.08 eV per atom and volumes by 2% on average. Its competing phases and elements may have used any of our builds. Put on one zero, their energies agreed within 0.13 meV per atom in nine of ten, but about one magnetic run in fifty ended in another state."}, "notes": ["A learned potential took the relaxation's first steps, and DFT finished it. No distortion of lower symmetry was looked for, except any that an order of spins or orbitals brings, so the crystal may be unstable against one.", "The hull is built from a list of measured and predicted phases of these elements, in the same method. Most of those were relaxed by a learned potential and then loosely by DFT, which in a few left the potential's cell as it was.", "In our tests the cohesive energies of 22 transition metals missed by 0.4 eV per atom on average, and a compound carries its elements' errors in proportion.", "The states at the Fermi level are averaged over about 0.1 eV.", "The formation energy is relative to ferromagnetic bcc Fe and ferromagnetic fcc Co (lower in r²SCAN than its usual form).", "Our list of phases has no other structure of this formula, so none was compared.", "r²SCAN puts the magnetic metals Cr, Fe and Co too low in energy beside many of their compounds, so one that has been made can seem unstable, most of all where that element is among its competing phases. In our tests, the formation energies of CoSb, Co₂P, Zr₂Co, HfCo₂, FeGe, FeSi and Cr₃Si lay about 0.1 to 0.2 eV per atom above measured ones, but those of Pt's alloys with Cr or Fe (CrPt₃, FePt, FePt₃ and Fe₃Pt) lay about as far below.", "r²SCAN can give a metal moments that are too large, or that the real one lacks, and can choose the wrong order."], "structure": {"cell": {"a": 10.512, "c": 2.435}, "sites": [["Fe", "3a", 0, 0, 0], ["Co", "18f", 0.0485, 0.2385, 0.6686]], "relaxed_in": "r²SCAN", "before_relaxation": {"source": "a calculated one from the Alexandria database", "space_group": "R-3", "cell": {"a": 10.51, "c": 2.458}, "sites": [["Fe", "3a", 0, 0, 0], ["Co", "18f", 0.0447, 0.2361, 0.6952]]}}, "values": {"formation_energy_eV_per_atom": -0.046, "energy_above_hull_meV_per_atom": 17, "cohesive_energy_eV_per_atom": 4.76, "band_gap_eV": 0.0, "states_at_fermi_level_per_eV_per_atom": 0.86, "unenhanced_sommerfeld_coefficient_mJ_per_K2_per_mol_of_atoms": 2.03, "density_g_per_cm3": 8.75, "volume_Å3_per_atom": 11.1, "magnetic_order": "ferromagnetic", "kind_of_order_is_decided_in_this_method": true, "net_moment_μB_per_formula_unit": 14.38, "dimensions_of_bonding": 3, "is_polar": false, "nearest_neighbours_Å": {"Co–Co": 2.42, "Fe–Co": 2.43}, "neighbours": {"Fe": "12 Co (6 at 2.43 and 6 at 2.81 Å) and 2 Fe at 2.44 Å", "Co": "12 Co (7 at 2.42 to 2.44 and 5 at 2.80 to 2.82 Å) and 2 Fe at 2.43 and 2.81 Å"}, "lowest_mixture_of_other_formulas": [{"formula": "Co", "share_of_atoms": 0.667}, {"formula": "Fe3Co4", "space_group": "I4/mmm", "share_of_atoms": 0.333, "formation_energy_eV_per_atom": -0.189, "structure_is_from": "Alexandria"}], "energy_above_that_mixture_meV_per_atom": 17}, "run_times": {"relaxation_and_ground_state": ["The learned potential PET-OMat, first guess at the structure, which DFT may not use (7 atoms): 10 s on 4 vCPUs (AMD EPYC).", "r²SCAN single point, 5 runs (7 atoms): from 11 s (160 k-points, spin-polarised) to 23 s (640 k-points, spin-polarised, light settings) on 4 vCPUs (AMD EPYC), summing to 82 s.", "r²SCAN single point, 9 runs (spin-polarised): from 10 s (7 atoms, 1,280 k-points) to 38 s (28 atoms, 160 k-points, light settings) on 16 vCPUs (AMD EPYC), summing to 2.9 min.", "r²SCAN relaxation, 5 runs (spin-polarised): from 14 s (7 atoms, 540 k-points, 7 steps) to 1.7 min (28 atoms, 144 k-points, 8 steps) on 16 vCPUs (AMD EPYC), summing to 3.3 min.", "r²SCAN single point with band energies (7 atoms, 1,280 k-points, bands at 478 k-points, spin-polarised): 24 s on 16 vCPUs (AMD EPYC).", "Together these used 1.8 vCPU-hours."]}}